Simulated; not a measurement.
{"what": "Modifying a surface, as before an etch: added Cl, on bare Ag(111)", "coverage": "18 Cl atoms in the cell, which is 20.8 per nm², or 3/2 for each (1×1) cell of the unreconstructed face", "series": "The coverage changes, through 1, 3, 4, 6, 9, 12 and 18 in the cell.", "method": "Plane-wave PAW DFT in our DFT code, with a smooth cutoff centred on 570 eV, a shifted 4×4 mesh, a dipole correction, and Gaussian smearing of 0.2 eV, extrapolated to zero. Slabs and gases were relaxed in r²SCAN+rVV10. RPBE and rev-vdW-DF2 are single points on the r²SCAN+rVV10 structures and lattice, and of those only rev-vdW-DF2 has dispersion. The cell keeps the untreated lattice, so a modified layer can be strained. Energies have no zero-point, thermal or spin–orbit terms, and none is a barrier. Each slab's energy had a search for lower electronic states, spin-polarised ones included. Each gas is the lowest of a few shapes, in each functional's own lowest spin, which needn't be the measured ground state.", "starting_surface": "Ag₆₀, over 86.3 Å². The slab was cut from the bulk crystal, with 5 atomic layers. The lowest 2 are held at the bulk's places.", "search": "Basin hopping with short anneals, on the learned potentials PET-MAD-XS and PET-MAD-S (1.6), which have no spin, tried 18,117 structures, with the added atoms on the surface, in its bonds and beneath it. From the lowest, 400 more were tried on another learned potential. In at least one round the lowest there didn't count, as part of its layer had come off or stood too high. The lowest structures on like materials and with other added elements were also tried here, first on a learned potential. The surface's own atoms could move, but none was added or lost. A structure didn't count if a molecule had come off, if two like added atoms had bonded, if one lay among the held atoms, or if it stood over 6 Å above the starting top. As that limit had refused lower structures here, a last search of 7,403 more, and then on the other potential, allowed 9 Å. DFT calculated 16 of them and relaxed 11, with PET-MAD-S choosing the optimiser's steps. DFT ranked them without spin, apart from the few that had a search for lower states. The lowest in this cell needn't be the real surface's form, nor one that it can reach.", "known_errors": "This kind's check against measurements passed for structures, and missed for energies and levels. In r²SCAN+rVV10, 25 bond lengths of adatoms on metals, Si and Ge were off by a mean 1.3% (0.03 Å), and the commonest site was right in all 30 layers, though for I on Ni(100) the lowest structure was a rebuilt one, and not the measured overlayer. It overbound H, O, Cl and I on metals by a mean 12% of the bond to the free atom (0.41 eV in 14 cases, against a mark of 8%), and by 28% in the four with a halogen. On those 14, rev-vdW-DF2 erred by 12% and RPBE by 5%. They take the lowest calculated coverage, which can be below the measured one. In r²SCAN+rVV10, eight changes of a work function, ionisation energy or electron affinity were off by a mean 38% (0.51 eV, against a mark of 25%), and 11 of 12 measured signs were right. The largest error was 87% (2.6 eV), for O on diamond, where the search found a rebuilt layer that the real surface needn't have. Against nine measured enthalpies of reactions among main-group gases, the bare electronic energies were off by a mean 2% (0.16 eV) in r²SCAN+rVV10, 8% in RPBE, 5% in rev-vdW-DF2 and 2% in HSE06. Against four of tungsten's fluorides, which also lack spin–orbit coupling, r²SCAN+rVV10 overbound by a mean 7% (0.9 eV). Removal energies haven't been checked against measurements, and aren't etch rates. They can jump by several eV between coverages, with how well the hole heals. Of about 1,600 whose remaining atoms another calculation also reached, a fifth were over 10% lower with the rest in its lowest known form. RPBE's removal energies can be far below the others'. In one test each on Si, TiN and HfO₂, relaxing the slabs in RPBE at its own volume raised them by 1, 5 and 19% (up to 0.65 eV), which closed under a fifth of that difference. A second search, twice as hard and from another seed, ended over 0.05 eV a cell above or below the first in 3 of 78 plain overlayers, and in 33 of 76 rebuilt layers. Those 33 differed by a median 3% of the mean reaction energy (0.04 eV), and four by over 10%. On the same structures and one k-point, VASP differed from our DFT code by a mean 0.7% in both 173 reaction energies (0.01 eV) and 100 removal energies (0.03 eV). Lower structures can still have been missed. A rebuilt layer's shift of levels depends on the structure that its search ended in, which all the methods share. In 76 such layers a second search moved it by a mean 22% (0.24 eV) in r²SCAN+rVV10, and by up to 2 eV, with a change of sign. It moved 78 plain overlayers' shifts by a mean 4%, and seven of those by 0.05 to 0.5 eV. ", "lowest_structure_in_r²SCAN+rVV10": "Back bonds broken in the cell: 81. Added atoms that lie beneath a neighbour: 14. Atoms other than H, N, O, S and halogens that lie over 1.2 Å from the starting places that they best match: 14 Ag (up to 7.4 Å; 8 lifted by over 1.5 Å, and at most 7.3). With so many moved, another matching of the atoms could give far fewer broken and new bonds. New bonds among the surface's own atoms: 3 Ag–Ag.", "reaction_energies_eV (negative is downhill)": [{"reaction": "1/2 Cl₂(g) → Cl(surface)", "mean_from_the_starting_surface": {"r²SCAN+rVV10": -1.44, "RPBE": -0.88, "rev-vdW-DF2": -1.16}, "methods_on_its_sign": "they agree", "mean_from_12_to_18_in_the_cell": {"r²SCAN+rVV10": -1.27, "RPBE": -0.81, "rev-vdW-DF2": -1.01}}, {"reaction": "Cl(g) → Cl(surface)", "mean_from_the_starting_surface": {"r²SCAN+rVV10": -2.75, "RPBE": -2.17, "rev-vdW-DF2": -2.58}, "methods_on_its_sign": "they agree"}, {"reaction": "HCl(g) → Cl(surface) + 1/2 H₂(g)", "mean_from_the_starting_surface": {"r²SCAN+rVV10": -0.48, "RPBE": 0.03, "rev-vdW-DF2": -0.3}, "methods_on_its_sign": "too near zero to tell"}], "taking_off_an_atom": {"about": "The energy to take one atom of the surface into the gas, alone or with ligands from within 5 Å. PET-MAD-S ranked up to 12 unlike atoms that have enough within that reach, mostly with only their own and the nearest others, and DFT relaxed what the easiest of those left behind. That had no further search, so each value is an upper bound on its reaction's energy in this cell. A lone atom was taken from a modified site. Bonds and moves are net changes, since a like atom can drop into the hole. Only these products were tried.", "from_this_surface": [{"leaves_as": "Ag(g)", "its_unpaired_electrons_in_r²SCAN+rVV10": 1, "energy_eV": {"r²SCAN+rVV10": 3.05, "RPBE": 1.62, "rev-vdW-DF2": 2.54}, "methods_on_the_sign": "they agree", "bonds_cut": {"Ag–Ag": 2, "Ag–Cl": 5}, "net_bonds_gained_by_the_rest": {"Ag–Ag": 1, "Ag–Cl": -2}, "atoms_tried": 9, "largest_move_of_the_rest_Å": 1.39}, {"leaves_as": "AgCl(g)", "its_unpaired_electrons_in_r²SCAN+rVV10": 0, "energy_eV": {"r²SCAN+rVV10": 2.44, "RPBE": 0.91, "rev-vdW-DF2": 1.97}, "methods_on_the_sign": "they agree", "bonds_cut": {"Ag–Ag": 1, "Ag–Cl": 5}, "net_bonds_gained_by_the_rest": {"Ag–Ag": 1, "Ag–Cl": 1}, "its_ligands": "It had 1 of its 1 ligand already.", "atoms_tried": 9, "largest_move_of_the_rest_Å": 0.75}], "from_the_starting_surface": [{"leaves_as": "Ag(g)", "its_unpaired_electrons_in_r²SCAN+rVV10": 1, "energy_eV": {"r²SCAN+rVV10": 3.88, "RPBE": 2.57, "rev-vdW-DF2": 3.41}, "methods_on_the_sign": "they agree", "bonds_cut": {"Ag–Ag": 9}, "atoms_tried": 1, "largest_move_of_the_rest_Å": 0.06}]}, "the_modified_layer": {"about": "All in r²SCAN+rVV10, as means over each group. For the surface's own atoms, two numbers are the values before and after the modification. Bonds are judged by distance. A back bond joins two of the starting surface's atoms, other than H and terminal groups, and counts as broken once it's 25% longer or another atom has gone into it. ICOHP (more negative for a stronger covalent bond, and not a bond energy) and the bond order ICOBI come from our DFT code's own, still provisional projection, and compare only between bonds of the same elements. Bader's charges are left out where their basins are in doubt. Löwdin's depend on the projection, and show only trends.", "added_atoms": [{"atoms": "6 Cl, bonded to 6 Ag, with at least one of those over 0.6 Å above it", "height_over_those_Å": 0.07, "Bader_charge_e": -0.6, "Löwdin_charge_e": -0.55, "Cl–Ag": {"length_Å": 2.803, "range_Å": [2.58, 3.04], "ICOHP_eV": -0.61, "ICOBI": 0.1}}, {"atoms": "5 Cl, bonded to 5 Ag, with at least one of those over 0.6 Å above it", "height_over_those_Å": 0.23, "Bader_charge_e": -0.59, "Löwdin_charge_e": -0.54, "Cl–Ag": {"length_Å": 2.767, "range_Å": [2.52, 3.02], "ICOHP_eV": -0.7, "ICOBI": 0.12}}, {"atoms": "3 Cl, bonded to 4 Ag, with at least one of those over 0.6 Å above it", "height_over_those_Å": -0.09, "Bader_charge_e": -0.59, "Löwdin_charge_e": -0.53, "Cl–Ag": {"length_Å": 2.674, "range_Å": [2.44, 2.87], "ICOHP_eV": -0.9, "ICOBI": 0.15}}, {"atoms": "3 Cl, bonded to 3 Ag", "height_over_those_Å": 1.24, "Bader_charge_e": -0.55, "Löwdin_charge_e": -0.51, "Cl–Ag": {"length_Å": 2.546, "range_Å": [2.46, 2.64], "ICOHP_eV": -1.31, "ICOBI": 0.24}}, {"atoms": "1 Cl, bonded to 4 Ag", "height_over_those_Å": 1.23, "Bader_charge_e": -0.53, "Löwdin_charge_e": -0.48, "Cl–Ag": {"length_Å": 2.67, "range_Å": [2.44, 2.86], "ICOHP_eV": -1.03, "ICOBI": 0.19}}], "lowest_and_highest_added_atom_over_the_starting_top_Å": [-0.85, 6.09], "mean_distance_to_the_nearest_like_added_atom_Å": {"Cl": 3.61}, "the_surface's_atoms": [{"atoms": "2 Ag, bonded to 1 Cl of the added atoms", "rise_Å": -0.02, "Bader_charge_e": [0.02, 0.2], "change_of_Löwdin_charge_e": 0.15, "back_bonds_an_atom": {"before": 12.0, "kept": 8.0, "broken": 4.0}, "kept_back_bonds": {"to": "Ag", "length_Å": [2.88, 2.884], "ICOHP_eV": [-0.61, -0.62], "ICOBI": [0.084, 0.099]}}, {"atoms": "7 Ag, bonded to 2 Cl of the added atoms", "rise_Å": -0.05, "Bader_charge_e": [0.02, 0.21], "change_of_Löwdin_charge_e": 0.16, "back_bonds_an_atom": {"before": 12.0, "kept": 8.0, "broken": 4.0}, "kept_back_bonds": {"to": "Ag", "length_Å": [2.88, 2.911], "ICOHP_eV": [-0.61, -0.6], "ICOBI": [0.084, 0.096]}}, {"atoms": "1 Ag, bonded to 3 Cl of the added atoms", "rise_Å": -0.08, "Bader_charge_e": [0.02, 0.31], "change_of_Löwdin_charge_e": 0.22, "back_bonds_an_atom": {"before": 12.0, "kept": 5.0, "broken": 7.0, "new": {"Ag": 1.0}}, "kept_back_bonds": {"to": "Ag", "length_Å": [2.878, 3.108], "ICOHP_eV": [-0.6, -0.47], "ICOBI": [0.084, 0.079]}}, {"atoms": "1 lifted Ag, bonded to 3 Cl of the added atoms", "rise_Å": 4.29, "Bader_charge_e": [-0.02, 0.55], "change_of_Löwdin_charge_e": 0.47, "back_bonds_an_atom": {"before": 9.0, "kept": 2.0, "broken": 7.0}, "kept_back_bonds": {"to": "Ag", "length_Å": [2.883, 3.519], "ICOHP_eV": [-0.67, -0.12], "ICOBI": [0.11, 0.02]}}, {"atoms": "5 lifted Ag, bonded to 4 Cl of the added atoms", "rise_Å": 5.33, "Bader_charge_e": [-0.02, 0.57], "change_of_Löwdin_charge_e": 0.5, "back_bonds_an_atom": {"before": 9.6, "kept": 0.8, "broken": 8.8, "new": {"Ag": 0.8}}, "kept_back_bonds": {"to": "Ag", "length_Å": [2.882, 3.365], "ICOHP_eV": [-0.66, -0.19], "ICOBI": [0.103, 0.031]}}, {"atoms": "2 Ag, bonded to 5 Cl of the added atoms", "rise_Å": 1.25, "Bader_charge_e": [-0.02, 0.61], "change_of_Löwdin_charge_e": 0.52, "back_bonds_an_atom": {"before": 9.0, "kept": 2.0, "broken": 7.0}, "kept_back_bonds": {"to": "Ag", "length_Å": [2.882, 3.215], "ICOHP_eV": [-0.63, -0.26], "ICOBI": [0.101, 0.037]}}, {"atoms": "2 lifted Ag, bonded to 5 Cl of the added atoms", "rise_Å": 4.5, "Bader_charge_e": [0.0, 0.58], "change_of_Löwdin_charge_e": 0.5, "back_bonds_an_atom": {"before": 10.5, "kept": 2.0, "broken": 8.5}, "kept_back_bonds": {"to": "Ag", "length_Å": [2.882, 3.112], "ICOHP_eV": [-0.65, -0.32], "ICOBI": [0.103, 0.05]}}, {"atoms": "4 Ag, bonded to 6 Cl of the added atoms", "rise_Å": 1.3, "Bader_charge_e": [-0.02, 0.6], "change_of_Löwdin_charge_e": 0.52, "back_bonds_an_atom": {"before": 9.0, "kept": 1.5, "broken": 7.5}, "kept_back_bonds": {"to": "Ag", "length_Å": [2.882, 3.116], "ICOHP_eV": [-0.65, -0.32], "ICOBI": [0.105, 0.049]}}], "broken_back_bonds_in_the_cell": 81}, "levels_eV": {"work_function_before_and_after": {"r²SCAN+rVV10": [4.5, 5.79], "RPBE": [4.26, 5.53], "rev-vdW-DF2": [4.74, 5.87]}, "its_change": {"r²SCAN+rVV10": 1.29, "RPBE": 1.27, "rev-vdW-DF2": 1.13}}, "other_structures": {"others_that_r²SCAN+rVV10_relaxed_to_within_0.01_to_0.2_eV_a_cell": 1, "some_with_other_sites_or_bonds (which needn't be the next lowest)": [{"r²SCAN+rVV10_energy_above_this_one_eV_a_cell": 0.18, "added_atoms": "5 Cl bonded to 4 Ag, with at least one of those over 0.6 Å above it; 5 Cl bonded to 5 Ag, with at least one of those over 0.6 Å above it; 4 Cl bonded to 3 Ag; 4 Cl bonded to 6 Ag, with at least one of those over 0.6 Å above it. Broken bonds of the surface's own: 91. New ones: 17."}, {"r²SCAN+rVV10_energy_above_this_one_eV_a_cell": 0.54, "added_atoms": "6 Cl bonded to 5 Ag, with at least one of those over 0.6 Å above it; 3 Cl bonded to 3 Ag; 3 Cl bonded to 4 Ag, with at least one of those over 0.6 Å above it; 3 Cl bonded to 6 Ag, with at least one of those over 0.6 Å above it; 2 Cl bonded to 4 Ag; 1 Cl bonded to 3 Ag, with at least one of those over 0.6 Å above it. Broken bonds of the surface's own: 77. New ones: 6."}, {"r²SCAN+rVV10_energy_above_this_one_eV_a_cell": 0.54, "added_atoms": "4 Cl bonded to 4 Ag, with at least one of those over 0.6 Å above it; 4 Cl bonded to 5 Ag, with at least one of those over 0.6 Å above it; 4 Cl bonded to 6 Ag, with at least one of those over 0.6 Å above it; 3 Cl bonded to 3 Ag; 2 Cl bonded to 4 Ag; 1 Cl bonded to 3 Ag, with at least one of those over 0.6 Å above it. Broken bonds of the surface's own: 77. New ones: 6."}]}, "structure": {"about": "Relaxed in r²SCAN+rVV10, in Cartesian Å, and without its 36 deepest atoms.", "cell": [[9.985, 0.0, 0.0], [-4.993, 8.648, 0.0], [0.0, 0.0, 29.0]], "added": ["Cl -0.68 8.39 17.49", "Cl 2.98 5.85 17.44", "Cl 7.11 4.68 17.42", "Cl 0.70 1.89 17.28", "Cl 6.70 1.29 15.14", "Cl 0.48 5.94 14.60", "Cl 3.63 3.48 14.54", "Cl 4.10 7.15 14.20", "Cl -2.30 8.39 14.12", "Cl 7.08 4.72 13.83", "Cl -0.16 2.46 13.81", "Cl 1.73 7.48 11.47", "Cl 4.12 1.36 11.29", "Cl 4.58 4.97 11.22", "Cl 0.27 0.19 11.13", "Cl 7.55 2.58 10.67", "Cl 1.23 3.88 10.61", "Cl -1.71 6.36 10.55"], "others": ["Ag 1.67 7.75 16.52", "Ag 1.45 4.12 16.37", "Ag 3.34 1.63 16.24", "Ag -2.05 6.66 16.10", "Ag 5.17 5.55 16.01", "Ag -1.40 3.30 15.95", "Ag 0.19 0.12 15.68", "Ag 0.25 8.48 13.50", "Ag 5.75 2.74 12.87", "Ag 2.39 5.21 12.86", "Ag 8.02 0.77 12.79", "Ag 2.07 2.07 12.69", "Ag -3.74 6.77 12.45", "Ag -0.64 4.77 12.43", "Ag 3.31 8.65 9.04", "Ag 0.77 7.10 9.03", "Ag 3.37 2.92 9.01", "Ag 3.32 5.77 9.01", "Ag 5.99 4.31 9.00", "Ag -4.14 7.20 9.00", "Ag 5.84 1.39 8.99", "Ag 3.30 0.01 8.99", "Ag -0.91 4.26 8.97", "Ag 0.78 1.60 8.96"]}, "run_times": ["r²SCAN+rVV10 relaxation of the starting surface in our DFT code, with other functionals' single points (60 atoms): 1,035 s on 16 vCPUs (AMD EPYC).", "r²SCAN+rVV10 relaxations of a gas in our DFT code, with other functionals' single points, 6 runs (1 to 2 atoms): 29 to 343 s each on 8 vCPUs (AMD EPYC).", "relaxations with the treatment undone, on the learned potential PET-MAD-S (1.6): 62 s on 32 vCPUs (AMD EPYC 9755).", "r²SCAN+rVV10 relaxations of the surfaces that products leave behind, in our DFT code, with other functionals' single points, 2 runs (59 to 77 atoms): 558 to 5,454 s each on 32 vCPUs (AMD EPYC, AMD EPYC 9755).", "basin hopping on the learned potentials PET-MAD-XS and PET-MAD-S (1.6), 3 runs (78 atoms): 2,048 to 2,369 s each on 16 vCPUs (AMD EPYC, Intel Xeon).", "random changes to structures, with no calculation, 4 runs: 5 to 6 s each on 4 vCPUs (AMD EPYC, AMD EPYC 9755).", "relaxations with a learned potential, and not DFT, 6 runs (78 atoms): 2 to 58 s each on one shared H100.", "r²SCAN+rVV10 relaxations of a coverage's candidates in our DFT code, with other functionals' single points, 2 runs (78 atoms): 3,858 to 4,502 s each on 32 vCPUs (AMD EPYC, AMD EPYC 9755)."]}